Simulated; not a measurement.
{"formula": "LiTlPtF6", "space_group": "P-31c", "property": "orbital make-up of the electronic states", "method": {"name": "r²SCAN, with Löwdin's projections of the states", "program": "our DFT code", "known_error": "In our tests on 61 crystals, our DFT code and VASP agreed within 0.05 eV on a centre and 1 point on a share nine times in ten, but another choice of orbitals often changes a share by 10 to 60% of itself, and typically moves a centre by 0.1 eV, or by 0.3 for an early metal's d and 0.7 for a metal's p."}, "notes": ["Our DFT code projects the states on free atoms' orbitals, made orthogonal by Löwdin's method, and our own script averages over energy, so counts and shares are approximate.", "A shell's centre is the mean energy of the middle 80% of its filled states, over all its element's atoms, and its marks are the means around their 10% and 90% points. Its count includes its share of the bonds, so a formally empty shell has one too.", "What a shell has below the lowest energy that is counted, as in the 2s bands of N, O and F, is left out, so its count can be short.", "Energies are from the valence-band top, and states are counted down to −12 eV, or −17 for Tl 6s. A shell may have gaps between its marks, so its centre is a mean and needn't be a level. Weight in a distant band can pull a mark far out, and the centre too.", "The shares of the highest filled and the lowest empty state are means over any states that are degenerate with them. Those within 0.3 eV can differ, since a flatter band nearby can outweigh that state.", "The rest of the states lies in shells that aren't named, such as most elements' outer s, or in no orbital, as between the atoms. Most metals' empty p shells aren't projected on, so their neighbours' counts and shares take in part of that weight.", "These states are calculated without spin–orbit coupling, which would split Pt 5d and Tl 6p.", "The remaining notes are on the crystal's structure and ground state.", "In our tests on compounds of Rh, Ir, Pd, Pt or Au with oxygen or a halogen, the gap in r²SCAN was typically 30 to 50% narrower than HSE06's, which may itself be too wide."], "structure": {"cell": {"a": 5.239, "c": 12.321}, "sites": [["Li", "2c", "1/3", "2/3", 0.25], ["Tl", "2b", 0, 0, 0], ["Pt", "2d", "2/3", "1/3", 0.25], ["F", "12i", 0.0146, 0.3673, 0.6624]], "relaxed_in": "r²SCAN", "starting_structure": "a calculated one from the Alexandria database"}, "values": {"filled_shells": {"Tl 6s": {"electrons_per_atom": 1.9, "centre_eV": -1.9, "lower_mark_eV": -4.9, "upper_mark_eV": -0.3}, "Tl 6p": {"electrons_per_atom": 0.3, "centre_eV": -3.69, "lower_mark_eV": -6.3, "upper_mark_eV": -0.6}, "Pt 5d": {"electrons_per_atom": 7.4, "centre_eV": -3.37, "lower_mark_eV": -6.5, "upper_mark_eV": -0.3}, "F 2p": {"electrons_per_atom": 5.6, "centre_eV": -3.71, "lower_mark_eV": -6.0, "upper_mark_eV": -1.7}}, "shares_within_0.3_eV_of_the_valence_band_top_percent": {"F 2p": 43, "Pt 5d": 40, "Tl 6s": 15, "the rest": 2}, "shares_within_0.3_eV_of_the_conduction_band_bottom_percent": {"Pt 5d": 54, "F 2p": 37, "Tl 6p": 3, "the rest": 5}, "shares_of_the_highest_filled_state_percent": {"F 2p": 41, "Pt 5d": 35, "Tl 6s": 22, "the rest": 2}, "shares_of_the_lowest_empty_state_percent": {"Pt 5d": 54, "F 2p": 34, "Tl 6p": 7, "the rest": 6}}, "ground_state": {"method": "r²SCAN", "program": "our DFT code", "energy_above_hull_meV_per_atom": 30, "magnetic_order": "none"}, "run_times": {"this_property": ["Our DFT code, r²SCAN single point with density of states (18 atoms, 108 k-points, 720-point k-mesh for the density of states): 22 s on 16 vCPUs (Intel Xeon)."]}}